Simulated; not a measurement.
{"film": "TiSi2", "face": "C49-TiSi₂(021)", "precursor": "Ti(N(CH3)2)3Cp", "co_reactants": ["SiCl4", "H2"], "abbreviations": {"CpH": "cyclopentadiene, C5H6", "Cp": "cyclopentadienyl, C5H5"}, "about": "A calculated cycle of thermal atomic layer deposition (ALD), in growth on one face of the film itself, so it says nothing of nucleation on another material. Its values are calculated, and use a measurement only where they say so. The precursor and the process may never have been tried, and volatility wasn't calculated. * marks an adsorbed species, (g) a gas and (s) a solid. Formulas show which atoms are joined, and no multiple bonds.", "caveat": "In rev-vdW-DF2's tests of this slab with Cl, CO and an adatom, a finer k-mesh than the energies' moved an energy of adsorption by up to 0.010 eV (0.7%), a wider cell (where the site was the same) by 0.01 eV (0.8%), and more held layers by 0.04 eV (3.3%), where the percentages are of those energies' mean size. By rev-vdW-DF2's static energies this ending would take up more Si even at the film's Si-poor limit, so a lone fragment here binds to a face that would probably be partly covered. The solid TiSi2 of a cycle's reactions is the usual form, against which this one's static energy is -0.015 eV an atom in rev-vdW-DF2. The film is taken to be this form of the crystal, though it may grow in another, or be amorphous.", "series": ["Thermal ALD on C49-TiSi₂(021) with SiCl4 and then H2, in which the metal's precursor changes", "Thermal ALD on C49-TiSi₂(021) from Ti(N(CH3)2)3Cp, in which the co-reactant changes", "Thermal ALD from Ti(N(CH3)2)3Cp and SiCl4 and then H2, in which the film or its face changes"], "conditions": "Ti(N(CH3)2)3Cp at 10 Pa for 2 s, then SiCl4 at 100 Pa for 10 s, then H2 at 100 Pa for 10 s, each followed by 5 s in vacuum.", "method": {"slab": "The slab was cut from the crystal at rev-vdW-DF2's lattice (a = 3.537, b = 13.585, c = 3.572 Å), and is 8.6 Å thick, with its lowest 56% of atoms held and Si outermost. In rev-vdW-DF2 it had the lowest surface energy, by only 0.1%, of 34 endings of 9 low-index faces that aren't polar, each in its smallest cell, at chemical potentials midway between those of the film's equilibria with its two neighbouring solids.", "dft": "Plane-wave PAW DFT in our DFT code. Each adsorbed fragment and each step was calculated alone on a slab about 11 to 14 Å wide. Learned potentials proposed poses and paths, and rev-vdW-DF2 gave the structures and the adsorbates' harmonic vibrations. r²SCAN+rVV10, optB88-vdW and RPBE are single points on those. optB88-vdW is close kin to rev-vdW-DF2, so their agreement shows little. RPBE has no dispersion, and can leave a molecule unbound on those structures, which acts as a false barrier to its landing, so its kinetics means little for bulky precursors.", "network": "The steps were listed by rule: the loss of each ligand, the scissions of small fragments, chosen transfers of H and of ligands, and the ways to volatile products. A step outside that list may be faster. A metal complex or silane that any of our cycles doses is taken only in the pose in which it lands, even where a step makes it on the face. Some have a form that is lower by 0.2 to about 2 eV, so such a step can be far too slow. A larger ligand breaks down only by the one or two routes that a rough search with the learned potential PET-MAD found easiest, and takes H in one order. That choice matters: for one Ru precursor, adding other cycles' carbon fragments cut the growth 7 to 600 times, and the precursor's own deposition thousands of times.", "rates": "Harmonic transition-state theory, on the adsorbates' own modes less a saddle's lowest, with those under 50 cm⁻¹ raised to that, and ideal gases with their full entropy. There's no tunnelling, and equivalent paths count once. Diffusion and a molecule's landing in its adsorbed state are assumed to have no barrier. An atom joins or leaves a solid, with no barrier, as a bare adatom. On a flat face a lone one usually lies well above the solid, so the last ligand may leave more easily at a real step or island. A metal atom can also do so with one of the face's O, as at a kink, and in a further run with one halogen. Either can give etching, which may or may not be real. Where DFT's layers of a compound film's own elements, or of Al or Zn, gather into islands, atoms also pass straight between those and the solids, which can speed etching as well as growth, though a step's values are a lone adatom's. Other atoms first have to leave theirs.", "simulation": "Our own mean-field rate equations, with 15 sites a nm² and nothing fitted to measurements, ran from the clean face for up to 100 cycles. Residues can go on building up for thousands, so even a growth that isn't marked as still changing may later fall, or stop. By-products never return, one with a metal, Si or B but no C or H leaves no faster than its vapour pressure in that functional allows (where it isn't also a reactant, and the calculated solids and 100 Pa of O2 can make it up; RPBE's is often many powers of ten above the others', and can give false etching), and the face keeps its structure. In a cycle, residues stay on top and block the face, and a solid that their chemical potentials favour is only noted. The precursor was also run by itself, on the steps that all its cycles on this face share, and once more with its metal's carbides, nitrides, oxides and phosphides free to grow and one atomic layer of the film within reach. Any carbon of its own can also become graphite, with no barrier, in a third such run, and in no other. In those three its own O, and its N except on a nitride, are crowded as its other fragments are. No other solid has a surface of its own, so the model can miss the growth of an oxide that ends a real window. The cycles ended sooner only where they repeated exactly, or were very slow to integrate. Any others are marked as still changing if their deposit varied by over 5% plus 0.005 atoms a nm² in the last 30, unless they swing. A swing's mean can depend on the time steps. The metal and each calculated compound of the film's two elements can grow, with no barrier to nucleation or to mixing, though a bare metal atom reaches a compound only through its pure solid, and one atomic layer of the earlier film can react in each cycle, or in the whole of a reactant's run by itself. Many windows rest on that depth. Si or B that nothing takes up stays adsorbed, so its dose limits itself by assumption. Bare foreign adatoms that are under 1e-20 a site name no solid, unless the face also holds islands of them, or bare carbon chains.", "crowding": "A fragment's binding weakens as in DFT's layers of it, or of one with the same two or more atoms other than H, and steeply beyond the densest, which a small cell can make too sharp for a large ligand. Any other, and NH3, is raised by the layer's spreading pressure times its van der Waals footprint, and if it's volatile by at most its binding. Any attraction in DFT's layers is left out, unless single atoms gather into islands. A gas with a calculated vapour pressure counts as volatile above 1e-4 Pa, a sharp switch that can itself start or stop the growth. Only this cycle's own layers lend their curves, so another cycle on this face may crowd the same fragment differently. A molecule that may lie on top of the layer takes almost no room, so one that evaporates slowly can pile up past a layer. A metal complex's saddle is raised as its reactants are, and any other by the mean of its two sides. There are no hydrogen bonds between unlike species, so NH3 and H2O are hindered too much. In 5678 of our rev-vdW-DF2 calculations of a fragment or a saddle in a layer of another, made after this rule was chosen, the mean rise was 0.52 eV, and 0.80 eV by this rule, whose mean error was 0.50 eV (77% of the rises' mean size). 40% of those layers were of O, CO, Cl or F, and 75% on pure metals. A full layer can jam, since a step's products need their whole size in it, which can give a false lack of growth. Growth can be very sensitive to those sizes: making one residue 7% smaller cut one cycle's a hundredfold, and giving fragments that differ only in H their own sizes, in place of one, moved some onsets by over 200 K, in several functionals alike. The model also assumes that H crowds only H, that bare metal atoms crowd only each other, that a co-reactant's own O, N, halogen, Si, B, Al or Zn species crowd only each other (but for O beside a halide or oxide precursor), and that all the rest crowd each other. In DFT's layers those groups do crowd each other. The assumption stands in for a real layer's defects and for reactions on top of it, so the groups' amounts can add up to more than a real face holds. One further run has a single group. Where a layer was calculated in two cells, and its lone fragment binds more strongly in the wider one than in the narrower, that gain is left out, as is any smaller repulsion."}, "checks_against_measurements": ["This model missed our pass mark against published processes (70% of each outcome right, and temperatures within 50 K, better than guessing their median and 75% in order). So did an earlier version, whose cases guided its changes. It ran at its own doses, on flat faces, and is fitted to no case, but wasn't built blind to any. Growth counted, self-limited or not, at any temperature that the paper tried, unless one foreign solid stayed favoured. The figures are rev-vdW-DF2's. Its new cases are too few for a pass. Of 6 processes that grew the metal, it grew it in 3, but all of those are just old cases with one more dose. In 6 that grew an oxide or a nitride, it grew no metal, but nothing else either. For 7 precursors, its temperatures of decomposition were a mean 219 K from the published ones (42% of the absolute temperature; +162 K with its sign), or 120 K (23%; +40 K) if their carbon can become graphite, against 85 K for guessing their median. Many of the published ones are only upper bounds, and one is disputed. On the old cases, which are no test of the changes, it grew the metal in 19 of the 24 that did (RPBE in 4, and rev-vdW-DF2 in 2 if every adsorbate crowds every other), and wrongly in 3 of the 11 that didn't. It was off by 78 K (16%; +58 K) in 18 lowest reported temperatures of growth, against 47 K for guessing, and by 267 K (50%; +255 K) in 8 of decomposition, or 126 K (24%; +37 K) with graphite, against 86 K. Temperatures outside 50 to 650 °C count as those ends, and without graphite 9 of the 15 precursors didn't decompose below 650 °C. Most of the processes that grew the metal burn the ligands of Ru, Rh or Ir, and none confirms the model's growth from a chloride, or of a silicide or an aluminide.", "The model also missed our pass mark on published processes for Co, Cu, Ni, Pt, W and four nitrides, with no silicide or aluminide among them. They were listed beforehand, but the model was then changed after runs on closely related cycles, and a few weren't calculated. In rev-vdW-DF2 it grew the metal in 13 of 15 that did (7 if every adsorbate crowds every other, and 4 in RPBE), though two of those were only a Cu precursor's own decomposition. The count stayed at 13 until more of nitrogen's steps were added, which made it 14, but that came after these results had been seen, so the gain is no test. It grew the metal in just 2 of 12 more that had been set aside as poorer tests. It grew a conducting nitride in 2 of 10 that did, and only from 450 °C. Of 28 that gave an oxide, another nitride or nothing, it wrongly grew the conductor in 11 (4 with that crowding), and nothing in 14. With O₂ or O₃ as the only co-reactant, all 12 processes of Co, Cu, Ni and W really gave oxides, but it gave the metal in 7. It was off by a mean 122 K (23% of the absolute temperature; +89 K with its sign) in 11 lowest reported temperatures of growth, most of all on the nitrides, against 79 K for guessing their median. In 11 temperatures of decomposition, many only bounds and none on Cu or Ni, it was off by 264 K (51%; +264 K), or 135 K (26%; +84 K) with graphite, against 66 K. Those figures count as 650 °C the 2 that didn't grow below that, and the 7 that didn't decompose (1 with graphite).", "Against the tabulated enthalpies of 26 whole reactions of 12 precursors (halides, carbonyls and RuO₄), for each molecule of precursor, the mean absolute error was 1.57 eV (47% of the mean size) in rev-vdW-DF2, 1.59 (47%) in r²SCAN+rVV10, 1.94 (57%) in optB88-vdW and 1.76 (52%) in RPBE. Every one was too far uphill in every method, so the methods' spread doesn't show this error. VASP repeated three of them in all but RPBE, and was a further 0.05 to 0.36 eV uphill (2% to 13% of the error). In rev-vdW-DF2, 93 differences between them of over 0.3 eV (5.1 on average) were 15% off, and 95% had the right sign. So rev-vdW-DF2 missed our pass mark (0.5 eV and 15%). For 3 that burn two precursors' ligands, the mean absolute error was 5.53 eV (8.9% of the mean size) in rev-vdW-DF2, 4.46 (7.1%) in r²SCAN+rVV10, 5.67 (9.1%) in optB88-vdW and 4.88 (7.8%) in RPBE. So rev-vdW-DF2 missed our pass mark (the same).", "Against 15 barriers of small molecules on Ru, Rh, Ir and NiAl, derived from measurements (three are those of functionals that match molecular beams, one of them RPBE), the mean absolute error was 0.41 eV (46% of the mean size) in rev-vdW-DF2, 0.50 (55%) in r²SCAN+rVV10, 0.35 (39%) in optB88-vdW and 0.16 (18%) in RPBE. On average rev-vdW-DF2 put the 7 from the gas 0.56 eV (77%) too low, the 5 splittings on the surface 0.29 eV (31%) too low and the 3 recombinations 0.28 eV (22%) too high. In rev-vdW-DF2, 29 differences between them of over 0.2 eV (0.87 on average) were 58% off, and 86% had the right sign. So rev-vdW-DF2 missed our pass mark (0.2 eV and 25%, with differences under 50% off and 85% right in sign). RPBE met it. Trends between faces are barely tested. No measured case had a halogen, a precursor or a large ligand, or was on Mo or a silicide.", "Against 9 binding energies of H, O and small molecules on Ru, Rh and Ir, derived from measurements, the mean absolute error was 0.33 eV (29% of the mean size) in rev-vdW-DF2, 0.49 (43%) in r²SCAN+rVV10, 0.33 (29%) in optB88-vdW and 0.29 (25%) in RPBE. In rev-vdW-DF2, all of them were too strong. RPBE's error is mostly that of NH₃ and two alkanes, which it binds too weakly or not at all. In rev-vdW-DF2, 7 differences between them of over 0.2 eV (0.61 on average) were 25% off, and 100% had the right sign. So rev-vdW-DF2 missed our pass mark (0.2 eV and 25%, with differences under 50% off and 85% right in sign). Trends between faces are barely tested. No measured case had a halogen, a precursor or a large ligand, or was on Mo or a compound."], "this_network": {"fragments": 124, "steps": {"with a saddle": 173, "with no saddle on their lowest proposed path": 4, "with an estimated top": 5, "dropped, since a fragment of theirs falls apart by itself": 1}, "layers": 20}, "how_steps_are_given": "Each functional's list is the reaction energy and the barrier (electronic, in eV), and log10 of the rate constant per second at 200, 300 and 400 °C. All are for the bare face, and count from reactants that lie apart, so crowding changes them. A rate is the constant times each reactant's coverage, and a landing's is for one site at its dose's pressure. The bonds and the prefactor are rev-vdW-DF2's, and the prefactor goes with the electronic barrier at 300 °C. The lists of fastest steps rank only scissions, chosen transfers and desorption, and not additions or most other reverse steps, which may be faster.", "cycle": {"simulation": "rev-vdW-DF2's at 400 °C", "outcome": "no growth of TiSi2, with solid TiN favoured", "route": "A closed route for one unit of film, which doesn't run at any useful rate. It's pieced together from the commonest steps in any of that simulation's cycles, with a preference for taking up a co-reactant and for ordinary by-products.", "net": {"reaction": "Ti(N(CH3)2)3Cp(g) + 2 SiCl4(g) + 5 H2(g) → TiSi2(s) + 3 CH3NCH2(g) + 5/2 C2H4(g) + 8 HCl(g)", "electronic energy, and free energy at 200, 300 and 400 °C with each gas at 1 bar, in eV": {"rev-vdW-DF2": [10.08, 5.38, 4.44, 3.51], "r²SCAN+rVV10": [10.96, 6.26, 5.32, 4.39], "optB88-vdW": [10.71, 6.02, 5.08, 4.15], "RPBE": [8.13, 3.43, 2.49, 1.56]}, "agreement": "The functionals agree on the sign at 300 °C, where they differ by up to 2.83 eV, or 65% of its mean size.", "by_other_methods": {"about": "Enthalpy at 298 K, partly from measurement. The gases and the solid's free atoms are in each method, in Gaussians, with rev-vdW-DF2's vibrations. The atoms condense by their elements' measured enthalpies of sublimation (CRC Handbook, 2000), and a compound forms from its elements in rev-vdW-DF2. It has no spin–orbit coupling, whose lowering of a heavy atom would put deposition further downhill. No rate or simulation uses it. Against the tabulated enthalpies of 12 reductions of gaseous halides and oxides by H₂, the mean absolute error was 0.46 eV (20% of the mean size) in ωB97M-V, 0.55 (23%) in ωB97M(2) and 0.35 (15%) in CCSD(T). So ωB97M-V missed our pass mark (0.5 eV and 15%). On the 26 reactions by which the slabs' methods were checked, the mean absolute error was 0.72 eV (21% of the mean size) in ωB97M-V, 0.85 (25%) in ωB97M(2) and 0.32 (9.4%) in CCSD(T). On the 3 that burn ligands, the mean absolute error was 1.68 eV (2.7% of the mean size) in ωB97M-V, 1.68 (2.7%) in ωB97M(2) and 0.32 (2.1%) in CCSD(T) (on the 1 that gave a value). No scored case had Rh or Ir.", "enthalpy_at_25_°C_eV": {"CCSD(T)": 9.51, "ωB97M-V": 9.18, "ωB97M(2)": 9.59}}}, "doses": [{"dose": "Ti(N(CH3)2)3Cp", "sum": "Ti(N(CH3)2)3Cp(g) → Ti(Cp)* + 3 CH3NCH2(g) + 3/2 H2(g)", "steps": [{"step": "Ti(N(CH3)2)3Cp(g) → Ti(N(CH3)2)3(Cp)*", "rev-vdW-DF2": [-1.23, 0.0, 3.7, 3.7, 3.6], "r²SCAN+rVV10": [-1.4, 0.0, 3.7, 3.7, 3.6], "optB88-vdW": [-1.35, 0.0, 3.7, 3.7, 3.6], "RPBE": [0.46, 0.46, -10.0, -8.8, -8.0]}, {"step": "Ti(N(CH3)2)3(Cp)* → Ti(CH3NCH2)(N(CH3)2)2(Cp)* + H*", "rev-vdW-DF2": [-0.31, 0.89, 6.8, 8.2, 9.2], "r²SCAN+rVV10": [-0.43, 0.94, 6.3, 7.8, 8.8], "optB88-vdW": [-0.25, 0.89, 6.7, 8.1, 9.2], "RPBE": [0.13, 0.41, 11.9, 12.1, 12.1], "bonds_at_the_saddle": "C–H 1.53 Å", "log10_prefactor": 16.0}, {"step": "Ti(CH3NCH2)(N(CH3)2)2(Cp)* → Ti(N(CH3)2)2(Cp)* + CH3NCH2*", "rev-vdW-DF2": [-0.91, 0.98, 1.7, 3.6, 4.9], "r²SCAN+rVV10": [-1.0, 0.79, 3.7, 5.2, 6.3], "optB88-vdW": [-0.74, 1.02, 1.2, 3.2, 4.5], "RPBE": [-0.28, 1.25, -1.1, 1.2, 2.9], "bonds_at_the_saddle": "Ti–N 3.39 Å", "log10_prefactor": 12.2}, {"step": "Ti(N(CH3)2)2(Cp)* → Ti(N(CH3)2)(Cp)* + N(CH3)2*", "rev-vdW-DF2": [-0.89, 0.16, 11.0, 11.2, 11.5], "r²SCAN+rVV10": [-0.89, 0.21, 10.5, 10.8, 11.1], "optB88-vdW": [-0.83, 0.13, 11.3, 11.5, 11.7], "RPBE": [-0.87, 0.04, 12.3, 12.3, 12.4], "bonds_at_the_saddle": "Ti–N 2.63 Å", "log10_prefactor": 12.7}, {"step": "Ti(N(CH3)2)(Cp)* → Ti(Cp)* + N(CH3)2*", "note": "Its lowest proposed path had no saddle. Any further barrier is the height of a pose on that path over the lowest one.", "rev-vdW-DF2": [-0.87, 0.2, 11.8, 12.2, 12.6], "r²SCAN+rVV10": [-0.88, 0.1, 12.9, 13.1, 13.1], "optB88-vdW": [-0.81, 0.17, 12.2, 12.5, 12.8], "RPBE": [-0.98, 0.0, 13.0, 13.1, 13.1], "log10_prefactor": 14.0}, {"step": "N(CH3)2* → CH3NCH2* + H*", "times": "2", "rev-vdW-DF2": [0.35, 1.37, -0.1, 2.2, 3.8], "r²SCAN+rVV10": [0.28, 1.45, -0.9, 1.5, 3.2], "optB88-vdW": [0.37, 1.43, -0.6, 1.8, 3.4], "RPBE": [0.43, 1.5, -1.4, 1.1, 2.9], "bonds_at_the_saddle": "C–H 1.55 Å", "log10_prefactor": 14.3}, {"step": "CH3NCH2* → CH3NCH2(g)", "times": "3", "rev-vdW-DF2": [1.69, 1.69, 0.9, 3.8, 5.9], "r²SCAN+rVV10": [1.88, 1.88, -1.1, 2.2, 4.5], "optB88-vdW": [1.67, 1.67, 1.1, 4.0, 6.1], "RPBE": [0.7, 0.7, 11.4, 12.5, 13.1], "log10_prefactor": 18.7}, {"step": "2 H* → H2*", "times": "3/2", "note": "Its top is the highest of several saddles.", "rev-vdW-DF2": [0.77, 0.95, 3.6, 5.5, 6.8], "r²SCAN+rVV10": [0.99, 1.16, 1.5, 3.7, 5.3], "optB88-vdW": [0.72, 0.92, 4.0, 5.9, 7.1], "RPBE": [0.57, 0.84, 4.9, 6.5, 7.7], "bonds_at_the_saddle": "H–H 0.77 Å", "log10_prefactor": 13.9}, {"step": "H2* → H2(g)", "times": "3/2", "rev-vdW-DF2": [0.05, 0.05, 11.1, 11.0, 11.0], "r²SCAN+rVV10": [0.04, 0.04, 11.2, 11.1, 11.0], "optB88-vdW": [0.06, 0.06, 11.0, 10.9, 10.9], "RPBE": [-0.01, 0.0, 11.7, 11.5, 11.4], "log10_prefactor": 11.5}]}, {"dose": "SiCl4", "sum": "2 SiCl4(g) → 8 Cl* + 2 Si*", "steps": [{"step": "SiCl4(g) → SiCl4*", "times": "2", "rev-vdW-DF2": [-0.35, 0.0, 4.8, 4.8, 4.6], "r²SCAN+rVV10": [-0.36, 0.0, 4.8, 4.8, 4.6], "optB88-vdW": [-0.46, 0.0, 4.8, 4.8, 4.7], "RPBE": [0.19, 0.19, -0.5, 0.0, 0.5]}, {"step": "SiCl4* → SiCl3* + Cl*", "times": "2", "note": "Its top is the highest of several saddles.", "rev-vdW-DF2": [-1.21, 0.52, 6.8, 7.8, 8.4], "r²SCAN+rVV10": [-1.3, 0.63, 5.7, 6.8, 7.6], "optB88-vdW": [-1.15, 0.56, 6.4, 7.5, 8.2], "RPBE": [-0.62, 0.99, 1.8, 3.6, 4.9], "bonds_at_the_saddle": "Cl–Si 2.14 Å", "log10_prefactor": 12.4}, {"step": "SiCl3* → SiCl2* + Cl*", "times": "2", "rev-vdW-DF2": [-0.6, 0.35, 8.8, 9.5, 9.9], "r²SCAN+rVV10": [-0.65, 0.55, 6.8, 7.8, 8.5], "optB88-vdW": [-0.5, 0.42, 8.1, 8.8, 9.4], "RPBE": [-0.47, 0.42, 8.1, 8.9, 9.4], "bonds_at_the_saddle": "Cl–Si 2.39 Å", "log10_prefactor": 12.6}, {"step": "SiCl2* → SiCl* + Cl*", "times": "2", "rev-vdW-DF2": [-0.72, 0.4, 8.2, 9.0, 9.5], "r²SCAN+rVV10": [-0.73, 0.6, 6.2, 7.3, 8.0], "optB88-vdW": [-0.6, 0.45, 7.7, 8.5, 9.1], "RPBE": [-0.56, 0.66, 5.4, 6.7, 7.5], "bonds_at_the_saddle": "Si–Cl 2.38 Å", "log10_prefactor": 12.5}, {"step": "SiCl* → Cl* + Si*", "times": "2", "rev-vdW-DF2": [-0.18, 0.71, 5.0, 6.3, 7.2], "r²SCAN+rVV10": [-0.22, 0.82, 3.9, 5.4, 6.4], "optB88-vdW": [-0.23, 0.74, 4.7, 6.0, 7.0], "RPBE": [0.05, 0.78, 4.3, 5.7, 6.7], "bonds_at_the_saddle": "Si–Cl 2.57 Å", "log10_prefactor": 12.6}]}, {"dose": "H2", "sum": "Ti(Cp)* + 13/2 H2(g) + 8 Cl* + 2 Si* → TiSi2(s) + 5/2 C2H4(g) + 8 HCl(g)", "steps": [{"step": "Ti(Cp)* → Ti(cyclo[CCHCHCHCH])* + H*", "rev-vdW-DF2": [0.31, 2.03, -7.3, -3.8, -1.4], "r²SCAN+rVV10": [0.26, 2.1, -8.0, -4.4, -1.9], "optB88-vdW": [0.38, 2.15, -8.5, -4.8, -2.2], "RPBE": [0.7, 2.28, -10.0, -6.1, -3.3], "bonds_at_the_saddle": "C–H 1.65 Å", "log10_prefactor": 14.0}, {"step": "Ti(cyclo[CCHCHCHCH])* → Ti* + cyclo[CCHCHCHCH]*", "rev-vdW-DF2": [1.42, 2.31, -10.9, -6.7, -3.7], "r²SCAN+rVV10": [1.44, 2.4, -11.9, -7.4, -4.3], "optB88-vdW": [1.49, 2.24, -10.2, -6.1, -3.2], "RPBE": [1.65, 2.0, -7.6, -4.0, -1.4], "bonds_at_the_saddle": "Ti–C 3.13 Å", "log10_prefactor": 13.6}, {"step": "cyclo[CCHCHCHCH]* → cyclo[CCCHCHCH]* + H*", "rev-vdW-DF2": [-0.4, 0.26, 11.3, 11.6, 11.8], "r²SCAN+rVV10": [-0.45, 0.28, 11.0, 11.4, 11.7], "optB88-vdW": [-0.4, 0.26, 11.3, 11.6, 11.9], "RPBE": [-0.39, 0.07, 13.0, 13.1, 13.1], "bonds_at_the_saddle": "C–H 1.54 Å", "log10_prefactor": 13.9}, {"step": "cyclo[CCCHCHCH]* → CCHCHCHC*", "rev-vdW-DF2": [0.38, 1.5, -1.7, 1.1, 3.0], "r²SCAN+rVV10": [0.32, 1.6, -2.7, 0.2, 2.3], "optB88-vdW": [0.31, 1.4, -0.6, 2.0, 3.8], "RPBE": [0.23, 1.25, 1.0, 3.3, 4.9], "bonds_at_the_saddle": "C–C 1.97 Å", "log10_prefactor": 14.3}, {"step": "CCHCHCHC* → CHCHCHC* + C*", "rev-vdW-DF2": [-0.29, 1.02, 2.1, 4.0, 5.4], "r²SCAN+rVV10": [-0.24, 1.11, 1.2, 3.2, 4.7], "optB88-vdW": [-0.28, 0.94, 3.0, 4.7, 6.0], "RPBE": [0.06, 1.01, 2.2, 4.1, 5.4], "bonds_at_the_saddle": "C–C 2.16 Å", "log10_prefactor": 13.0}, {"step": "CHCHCHC* → CCHCHC* + H*", "rev-vdW-DF2": [0.05, 0.71, 7.0, 8.0, 8.8], "r²SCAN+rVV10": [-0.16, 0.75, 6.5, 7.7, 8.5], "optB88-vdW": [0.01, 0.76, 6.4, 7.5, 8.4], "RPBE": [-0.06, 0.76, 6.4, 7.6, 8.4], "bonds_at_the_saddle": "C–H 1.63 Å", "log10_prefactor": 14.3}, {"step": "CCHCHC* → CHCHC* + C*", "rev-vdW-DF2": [-0.46, 1.37, -1.1, 1.4, 3.2], "r²SCAN+rVV10": [-0.46, 1.48, -2.2, 0.5, 2.4], "optB88-vdW": [-0.51, 1.33, -0.6, 1.8, 3.5], "RPBE": [-0.29, 1.39, -1.3, 1.2, 3.0], "bonds_at_the_saddle": "C–C 2.14 Å", "log10_prefactor": 13.5}, {"step": "CHCHC* → CHCC* + H*", "rev-vdW-DF2": [0.44, 1.53, -1.4, 1.2, 3.0], "r²SCAN+rVV10": [0.39, 1.6, -2.2, 0.5, 2.4], "optB88-vdW": [0.44, 1.59, -2.0, 0.7, 2.6], "RPBE": [0.52, 1.63, -2.5, 0.3, 2.2], "bonds_at_the_saddle": "C–H 1.34 Å", "log10_prefactor": 14.6}, {"step": "CHCC* → C2* + CH*", "rev-vdW-DF2": [0.15, 1.49, -2.3, 0.4, 2.2], "r²SCAN+rVV10": [0.05, 1.68, -4.3, -1.3, 0.8], "optB88-vdW": [0.21, 1.51, -2.5, 0.2, 2.1], "RPBE": [0.09, 1.6, -3.4, -0.6, 1.4], "bonds_at_the_saddle": "C–C 2.12 Å", "log10_prefactor": 13.5}, {"step": "H2(g) → H2*", "times": "13/2", "rev-vdW-DF2": [-0.05, 0.0, 5.8, 5.7, 5.7], "r²SCAN+rVV10": [-0.04, 0.0, 5.8, 5.7, 5.7], "optB88-vdW": [-0.06, 0.0, 5.8, 5.7, 5.7], "RPBE": [0.01, 0.01, 5.8, 5.7, 5.7]}, {"step": "C2* → 2 C*", "rev-vdW-DF2": [-0.84, 0.88, 4.4, 6.0, 7.1], "r²SCAN+rVV10": [-0.97, 0.98, 3.3, 5.1, 6.4], "optB88-vdW": [-0.97, 0.83, 4.9, 6.4, 7.5], "RPBE": [-0.67, 1.02, 2.9, 4.7, 6.0], "bonds_at_the_saddle": "C–C 1.94 Å", "log10_prefactor": 13.7}, {"step": "H2* → 2 H*", "times": "13/2", "note": "Its top is the highest of several saddles.", "rev-vdW-DF2": [-0.77, 0.18, 8.2, 8.5, 8.7], "r²SCAN+rVV10": [-0.99, 0.16, 8.4, 8.7, 8.9], "optB88-vdW": [-0.72, 0.2, 8.0, 8.4, 8.6], "RPBE": [-0.57, 0.27, 7.2, 7.7, 8.1], "bonds_at_the_saddle": "H–H 0.77 Å", "log10_prefactor": 10.1}, {"step": "Cl* + H* → HCl*", "times": "8", "rev-vdW-DF2": [1.66, 1.71, -4.5, -1.3, 0.9], "r²SCAN+rVV10": [1.87, 1.92, -6.7, -3.1, -0.7], "optB88-vdW": [1.63, 1.7, -4.3, -1.2, 1.0], "RPBE": [1.31, 1.49, -2.0, 0.7, 2.6], "bonds_at_the_saddle": "Cl–H 1.43 Å", "log10_prefactor": 13.7}, {"step": "HCl* → HCl(g)", "times": "8", "rev-vdW-DF2": [0.25, 0.25, 11.9, 12.2, 12.4], "r²SCAN+rVV10": [0.24, 0.24, 11.9, 12.2, 12.4], "optB88-vdW": [0.28, 0.28, 11.5, 11.9, 12.2], "RPBE": [0.01, 0.01, 13.0, 13.1, 13.1], "log10_prefactor": 14.4}, {"step": "C* + H* → CH*", "times": "3/2", "rev-vdW-DF2": [-0.19, 1.31, -0.4, 2.0, 3.7], "r²SCAN+rVV10": [-0.19, 1.48, -2.2, 0.5, 2.4], "optB88-vdW": [-0.15, 1.36, -0.9, 1.6, 3.3], "RPBE": [-0.3, 1.27, 0.0, 2.3, 3.9], "bonds_at_the_saddle": "C–H 1.61 Å", "log10_prefactor": 13.5}, {"step": "CH* + C* → CHC*", "times": "5/2", "rev-vdW-DF2": [0.67, 1.46, -2.6, 0.1, 2.0], "r²SCAN+rVV10": [0.9, 1.62, -4.4, -1.4, 0.7], "optB88-vdW": [0.71, 1.52, -3.3, -0.5, 1.5], "RPBE": [0.62, 1.4, -2.0, 0.6, 2.4], "bonds_at_the_saddle": "C–C 1.98 Å", "log10_prefactor": 12.9}, {"step": "CHC* + H* → CH2C*", "times": "5/2", "rev-vdW-DF2": [-0.01, 0.72, 5.3, 6.7, 7.6], "r²SCAN+rVV10": [-0.05, 0.82, 4.3, 5.8, 6.8], "optB88-vdW": [-0.04, 0.77, 4.9, 6.3, 7.3], "RPBE": [-0.21, 0.74, 5.2, 6.5, 7.5], "bonds_at_the_saddle": "C–H 1.60 Å", "log10_prefactor": 13.0}, {"step": "CH2C* + H* → CH2CH*", "times": "5/2", "rev-vdW-DF2": [-0.24, 0.44, 8.4, 9.2, 9.7], "r²SCAN+rVV10": [-0.17, 0.57, 7.0, 8.1, 8.8], "optB88-vdW": [-0.27, 0.52, 7.6, 8.5, 9.2], "RPBE": [-0.27, 0.58, 6.9, 8.0, 8.7], "bonds_at_the_saddle": "C–H 1.60 Å", "log10_prefactor": 13.1}, {"step": "CH2CH* + H* → C2H4*", "times": "5/2", "rev-vdW-DF2": [0.06, 0.88, 4.0, 5.6, 6.6], "r²SCAN+rVV10": [0.03, 0.93, 3.5, 5.1, 6.2], "optB88-vdW": [0.07, 0.98, 3.0, 4.7, 5.9], "RPBE": [-0.07, 0.98, 3.0, 4.7, 5.9], "bonds_at_the_saddle": "C–H 1.60 Å", "log10_prefactor": 13.3}, {"step": "C2H4* → C2H4(g)", "times": "5/2", "rev-vdW-DF2": [1.18, 1.18, 4.8, 6.9, 8.3], "r²SCAN+rVV10": [1.41, 1.41, 2.4, 4.9, 6.6], "optB88-vdW": [1.13, 1.13, 5.4, 7.4, 8.7], "RPBE": [0.52, 0.52, 11.9, 12.7, 13.1], "log10_prefactor": 17.3}, {"step": "Ti* → Ti(s)", "reaction_energy_eV": {"rev-vdW-DF2": 0.47, "r²SCAN+rVV10": 0.6, "optB88-vdW": 0.43, "RPBE": 0.49}}, {"step": "1/2 Ti(s) + Si* → 1/2 TiSi2(s)", "times": "2", "reaction_energy_eV": {"rev-vdW-DF2": -0.81, "r²SCAN+rVV10": -0.82, "optB88-vdW": -0.71, "RPBE": -0.78}}]}]}, "competing_reactions": {"fastest_steps_of_each_reactant_and_ligand": {"Ti(N(CH3)2)3(Cp)*": [{"step": "Ti(N(CH3)2)3(Cp)* → Ti(N(CH3)2)3Cp(g)", "rev-vdW-DF2": [1.23, 1.23, 8.7, 10.7, 12.1], "r²SCAN+rVV10": [1.4, 1.4, 6.9, 9.2, 10.9], "optB88-vdW": [1.35, 1.35, 7.4, 9.7, 11.2], "RPBE": [-0.46, 0.0, 13.0, 13.1, 13.1], "log10_prefactor": 21.5}, {"step": "Ti(N(CH3)2)3(Cp)* → Ti(CH3NCH2)(N(CH3)2)2(Cp)* + H*", "values": "as above"}, {"step": "Ti(N(CH3)2)3(Cp)* → Ti(cyclo[CCHCHCHCH])(N(CH3)2)3* + H*", "rev-vdW-DF2": [-0.51, 0.82, 5.5, 6.8, 7.7], "r²SCAN+rVV10": [-0.7, 0.76, 6.1, 7.3, 8.1], "optB88-vdW": [-0.4, 0.95, 4.2, 5.7, 6.7], "RPBE": [0.22, 1.49, -1.6, 0.9, 2.7], "bonds_at_the_saddle": "C–H 1.43 Å", "log10_prefactor": 14.0}], "SiCl4*": [{"step": "SiCl4* → SiCl4(g)", "rev-vdW-DF2": [0.35, 0.35, 12.5, 13.0, 13.1], "r²SCAN+rVV10": [0.36, 0.36, 12.5, 12.9, 13.1], "optB88-vdW": [0.46, 0.46, 11.4, 12.1, 12.5], "RPBE": [-0.19, 0.0, 13.0, 13.1, 13.1], "log10_prefactor": 16.1}, {"step": "SiCl4* → SiCl3* + Cl*", "values": "as above"}], "H2*": [{"step": "H2* → H2(g)", "values": "as above"}, {"step": "H2* → 2 H*", "values": "as above"}], "N(CH3)2*": [{"step": "N(CH3)2* → CH3NCH2* + H*", "values": "as above"}], "(Cp)*": [{"step": "(Cp)* → cyclo[CCHCHCHCH]* + H*", "rev-vdW-DF2": [-0.24, 0.86, 5.6, 7.0, 7.9], "r²SCAN+rVV10": [-0.32, 0.94, 4.7, 6.2, 7.3], "optB88-vdW": [-0.09, 0.89, 5.3, 6.7, 7.7], "RPBE": [0.19, 0.8, 6.3, 7.5, 8.4], "bonds_at_the_saddle": "C–H 1.65 Å", "log10_prefactor": 14.5}, {"step": "(Cp)* → CHCHCHCHCH*", "rev-vdW-DF2": [-0.21, 0.87, 4.2, 5.6, 6.6], "r²SCAN+rVV10": [-0.2, 0.88, 4.1, 5.5, 6.5], "optB88-vdW": [-0.12, 0.97, 3.1, 4.7, 5.9], "RPBE": [0.16, 1.16, 1.1, 3.1, 4.4], "bonds_at_the_saddle": "C–C 2.21 Å", "log10_prefactor": 13.3}]}, "the_precursor_alone": {"about": "One dose and purge of the precursor on the clean face at 400 °C, in rev-vdW-DF2's simulation.", "gases_given_off_less_taken_up_per_nm2": {"H2(g)": 3.0, "Ti(N(CH3)2)3Cp(g)": -0.33}, "left_on_each_nm2": {"Si*": 3.8, "C*": 2.1, "N*": 0.99, "Ti(Cp)*": 0.23, "Ti(cyclo[CCHCHCHCH])*": 0.084}, "one_of_its_routes": "Ti(N(CH3)2)3Cp(g) → Ti(Cp)* + 9 H2(g) + 6 C* + 3 N*", "steps": [{"step": "Ti(N(CH3)2)3Cp(g) → Ti(N(CH3)2)3(Cp)*", "values": "as above"}, {"step": "Ti(N(CH3)2)3(Cp)* → Ti(CH3NCH2)(N(CH3)2)2(Cp)* + H*", "values": "as above"}, {"step": "Ti(CH3NCH2)(N(CH3)2)2(Cp)* → Ti(N(CH3)2)2(Cp)* + CH3NCH2*", "values": "as above"}, {"step": "Ti(N(CH3)2)2(Cp)* → Ti(N(CH3)2)(Cp)* + N(CH3)2*", "values": "as above"}, {"step": "Ti(N(CH3)2)(Cp)* → Ti(Cp)* + N(CH3)2*", "values": "as above"}, {"step": "N(CH3)2* → CH3NCH2* + H*", "times": "2", "values": "as above"}, {"step": "CH3NCH2* → CH3NCH* + H*", "times": "3", "rev-vdW-DF2": [-0.12, 0.59, 8.3, 9.2, 9.8], "r²SCAN+rVV10": [-0.13, 0.67, 7.5, 8.5, 9.2], "optB88-vdW": [-0.13, 0.66, 7.6, 8.5, 9.2], "RPBE": [-0.18, 0.76, 6.5, 7.6, 8.5], "bonds_at_the_saddle": "C–H 1.59 Å", "log10_prefactor": 14.3}, {"step": "CH3NCH* → CH3NC* + H*", "times": "3", "rev-vdW-DF2": [0.24, 0.67, 6.9, 7.9, 8.6], "r²SCAN+rVV10": [0.28, 0.76, 5.9, 7.1, 7.9], "optB88-vdW": [0.31, 0.77, 5.9, 7.1, 7.9], "RPBE": [0.53, 0.96, 3.8, 5.3, 6.4], "bonds_at_the_saddle": "C–H 1.59 Å", "log10_prefactor": 13.8}, {"step": "CH3NC* → CH3N* + C*", "times": "3", "rev-vdW-DF2": [-1.12, 0.8, 5.3, 6.7, 7.7], "r²SCAN+rVV10": [-1.26, 0.82, 5.0, 6.5, 7.6], "optB88-vdW": [-1.23, 0.74, 5.9, 7.2, 8.1], "RPBE": [-1.06, 0.84, 4.9, 6.4, 7.4], "bonds_at_the_saddle": "C–N 1.91 Å", "log10_prefactor": 13.7}, {"step": "CH3N* → CH2N* + H*", "times": "3", "rev-vdW-DF2": [0.24, 0.92, 4.4, 5.8, 6.9], "r²SCAN+rVV10": [0.19, 0.95, 4.0, 5.5, 6.6], "optB88-vdW": [0.31, 0.99, 3.7, 5.2, 6.3], "RPBE": [0.41, 1.07, 2.8, 4.5, 5.7], "bonds_at_the_saddle": "C–H 1.67 Å", "log10_prefactor": 13.9}, {"step": "CH2N* → HCN* + H*", "times": "3", "rev-vdW-DF2": [0.21, 0.83, 5.4, 6.7, 7.7], "r²SCAN+rVV10": [0.2, 0.9, 4.7, 6.2, 7.2], "optB88-vdW": [0.21, 0.86, 5.1, 6.5, 7.4], "RPBE": [0.28, 0.91, 4.6, 6.1, 7.1], "bonds_at_the_saddle": "C–H 1.67 Å", "log10_prefactor": 14.1}, {"step": "HCN* → CH* + N*", "times": "3", "rev-vdW-DF2": [-1.09, 0.76, 5.4, 6.7, 7.7], "r²SCAN+rVV10": [-1.34, 0.71, 5.9, 7.2, 8.1], "optB88-vdW": [-1.13, 0.79, 5.0, 6.4, 7.4], "RPBE": [-1.08, 0.72, 5.8, 7.1, 8.0], "bonds_at_the_saddle": "C–N 1.85 Å", "log10_prefactor": 13.4}, {"step": "CH* → C* + H*", "times": "3", "rev-vdW-DF2": [0.19, 1.5, -1.5, 1.1, 2.9], "r²SCAN+rVV10": [0.19, 1.67, -3.3, -0.5, 1.6], "optB88-vdW": [0.15, 1.51, -1.6, 1.0, 2.8], "RPBE": [0.3, 1.57, -2.3, 0.4, 2.3], "bonds_at_the_saddle": "C–H 1.61 Å", "log10_prefactor": 14.2}, {"step": "2 H* → H2*", "times": "9", "values": "as above"}, {"step": "H2* → H2(g)", "times": "9", "values": "as above"}]}, "by_thermodynamics": {"about": "Each reactant's most favourable overall reaction by itself or with the film, whatever its rate, among the calculated solids and this network's gases, by rev-vdW-DF2's free energy at 300 °C.", "Ti(N(CH3)2)3Cp": {"reaction": "13/3 TiSi2(s) + Ti(N(CH3)2)3Cp(g) → 26/3 SiC(s) + 7/3 TiC(s) + 3 TiN(s) + 23/2 H2(g)", "electronic energy, and free energy at 200, 300 and 400 °C with each gas at 1 bar, in eV": {"rev-vdW-DF2": [-9.27, -16.82, -17.86, -18.92], "r²SCAN+rVV10": [-10.16, -17.71, -18.75, -19.81], "optB88-vdW": [-10.76, -18.32, -19.36, -20.41], "RPBE": [-4.44, -11.99, -13.03, -14.09]}, "agreement": "The functionals agree on the sign at 300 °C, where they differ by up to 6.33 eV, or 37% of its mean size."}, "SiCl4": {"reaction": "TiSi2(s) + SiCl4(g) → 3 Si(s) + TiCl4(g)", "electronic energy, and free energy at 200, 300 and 400 °C with each gas at 1 bar, in eV": {"rev-vdW-DF2": [-0.27, -0.35, -0.36, -0.38], "r²SCAN+rVV10": [-0.23, -0.3, -0.32, -0.34], "optB88-vdW": [-0.7, -0.78, -0.79, -0.81], "RPBE": [-0.36, -0.43, -0.45, -0.47]}, "agreement": "The functionals agree on the sign at 300 °C, where they differ by up to 0.47 eV, or 98% of its mean size."}, "H2": "none"}, "decomposition_in_the_gas": {"method": "Single points in Gaussian bases in our DFT code, on PBE0-D3(BJ) structures, for the single steps that a search with the learned potential OrbMol-v2 found likeliest. Saddles have transition-state theory's rates, and bonds that break without one a ceiling, from rejoining at every collision. The rates are for 10 Pa of the vapour in 100 Pa of N2, and are forward ones alone, so less is lost where the products rejoin. Surfaces, chains and routes of several steps aren't counted, and can be far faster. Against 5 measured rates of silanes' and aluminium alkyls' eliminations at high pressure, the rates were off by a mean factor of 18.1 in ωB97M-V, 19.8 in PBE0-D3(BJ) and 86.0 in r²SCAN-D4. As free-energy barriers, in ωB97M-V, 8 differences between them of over 0.2 eV (0.68 on average) were 29% off, and 100% had the right sign. So ωB97M-V missed our pass mark (tenfold, with differences under 50% off and 85% right in sign). No transition metal's rate was checked, nor the slowing at low pressure. These rates aren't in the simulation.", "Ti(N(CH3)2)3Cp": {"fastest_at_400_°C": "Ti(N(CH3)2)3Cp → Ti(CH3NCH2)(N(CH3)2)Cp + HN(CH3)2", "log10 of the calculated channels' forward rate per second at 200, 300 and 400 °C": {"ωB97M-V": [-1.6, 0.9, 2.6], "PBE0-D3(BJ)": [-0.1, 2.1, 3.7], "r²SCAN-D4": [-0.2, 2.0, 3.6], "ωB97M(2)": [-1.1, 1.2, 2.9], "CCSD(T)": [-1.4, 1.0, 2.8]}}, "SiCl4": {"fastest_at_400_°C": "SiCl4 → SiCl3 + Cl", "log10 of a ceiling on the calculated channels' forward rate per second at 200, 300 and 400 °C": {"ωB97M-V": [-33.7, -25.2, -19.3], "PBE0-D3(BJ)": [-31.8, -23.6, -18.0], "r²SCAN-D4": [-31.6, -23.5, -17.9], "ωB97M(2)": [-33.3, -24.9, -19.1], "CCSD(T)": [-32.7, -24.4, -18.6]}}, "H2": {"fastest_at_400_°C": "H2 → 2 H", "log10 of a ceiling on the calculated channels' forward rate per second at 200, 300 and 400 °C": {"ωB97M-V": [-39.8, -31.6, -25.8], "PBE0-D3(BJ)": [-38.0, -30.1, -24.5], "r²SCAN-D4": [-39.4, -31.3, -25.6], "ωB97M(2)": [-39.8, -31.6, -25.8], "CCSD(T)": [-40.2, -31.9, -26.1]}}}}, "simulated_growth": {"about": "Simulated every 25 °C. Growth is the metal's atoms a nm² in the last cycle, and counts from 0.15. It's unlimited, as in chemical vapour deposition, if it's over 30 or if a dose of the precursor by itself still deposits over a quarter as much after 200 to 1,900 s of it, on the shared steps, which lack any traps or routes that this cycle's add. That deposit may then still be changing, by tenfold or more. What one reactant deposits otherwise is named at about that share, and etching is a net loss of the metal. Such rates assume an endless supply of gas. Self-limited growth needn't be saturated, since the cycle may clear the residues that stop a reactant by itself. A window is where growth is self-limited, the metal's share of the deposit is within 9 at.% of the film's, the precursor doesn't go on depositing with its residues, and no foreign solid is named. One is named only if it's favoured at the end of every dose (in unlimited growth, of the precursor's), among the elements and the incomplete set of compounds, nearly all binary, that were calculated. The face also has to hold over one atom a nm² of each of its foreign elements, even if only in whole ligands, so a solid may be favoured within a window too. Of several, the one that gains most for each of its atoms is named, though another may be more stable. All four functionals put every checked deposition from a halide, a carbonyl or RuO4 too far uphill, by about half of its enthalpy's mean size, so a lack of growth, or etching, may be false even where they agree.", "doubt": "The precursor's carbon has no sink in the model's main runs, so any that stays shuts the face, and limits the growth by assumption. A lack of deposition by the precursor alone, or a window's upper end, is therefore no sign that it's stable. In the other limit, if its carbon can also become graphite with no barrier, which may be too easy, the precursor alone first goes on depositing at 575 °C in rev-vdW-DF2. Only bare C atoms and chains become graphite, so any other fragments can jam the face, and delay that by over 100 K.", "rev-vdW-DF2": {"outcomes": {"50 to 400 °C": "no growth of TiSi2, with solid TiN favoured", "425 to 650 °C": "no growth of TiSi2, with solid TiC favoured"}, "°C": [100, 150, 200, 250, 300, 350, 400], "Ti in a cycle": [0, 0, 0, 0, 0, 0, 0], "Si in a cycle": [0, 0, 0, 0, 0, 0, 0], "Ti from the precursor alone, with no sink for its carbon": [0, 0, 0, 0, 0, 0, 0], "Ti from the precursor alone, if its residues can form solids, and its carbon graphite, with no barrier": [0, 0, 0, 0, 0, 0, 0], "C left in broken ligands by its first dose": [4.9, 4.3, 3.0, 2.3, 2.1, 2.1, 2.5], "at_400_°C_where_the_cycles_give_no_growth": {"left_on_each_nm2": {"Si*": 3.8, "C*": 2.1, "N*": 1.0, "Ti(Cp)*": 0.17}, "most_limiting_step": "None was confirmed. Making Ti(cyclo[CCHCHCHCH])* → Ti* + cyclo[CCHCHCHCH]* ten times faster both ways raises the growth a few cycles later from 0.00092 to 0.0085, the most of 37 tried that pile up no residue, but that gain fades. Over the last 20 of 200 more cycles the mean growth is 0.001 with that haste, and 0.00087 without. No other step was followed so long."}}, "r²SCAN+rVV10": {"outcomes": {"50 to 475 °C": "no growth of TiSi2, with solid TiN favoured", "500 to 650 °C": "no growth of TiSi2, with solid SiC favoured"}, "°C": [100, 150, 200, 250, 300, 350, 400], "Ti in a cycle": [0, 0, 0, 0, 0, 0, 0], "Si in a cycle": [0, 0, 0, 0, 0, 0, 0], "Ti from the precursor alone, with no sink for its carbon": [0, 0, 0, 0, 0, 0, 0], "Ti from the precursor alone, if its residues can form solids, and its carbon graphite, with no barrier": [0, 0, 0, 0, 0, 0, 0], "C left in broken ligands by its first dose": [10, 6.5, 4.8, 3.7, 3.0, 2.5, 2.4], "at_400_°C_where_the_cycles_give_no_growth": {"left_on_each_nm2": {"Si*": 3.8, "N*": 1.5, "C*": 1.1, "Ti(Cp)*": 0.44}, "most_limiting_step": "The face is still slowly filling with C and N, of which the doses remove less than they bring."}}, "optB88-vdW": {"outcomes": {"50 to 350 °C": "no growth of TiSi2, with solid TiN favoured", "375 to 500 °C": "no growth of TiSi2, with solid SiC favoured", "525 to 650 °C": "no growth of TiSi2, with solid TiC favoured"}, "°C": [100, 150, 200, 250, 300, 350, 400], "Ti in a cycle": [0, 0, 0, 0, 0, 0, 0], "Si in a cycle": [0, 0, 0, 0, 0, 0, 0], "Ti from the precursor alone, with no sink for its carbon": [0, 0, 0, 0, 0, 0, 0], "Ti from the precursor alone, if its residues can form solids, and its carbon graphite, with no barrier": [0, 0, 0, 0, 0, 0, 0.005], "still_changing_in_the_last_cycle": "575 °C", "where_the_film_loses_almost_only_Si,_which_can't_last": "550 °C", "C left in broken ligands by its first dose": [3.0, 3.7, 3.6, 2.6, 2.1, 2.0, 2.1], "at_400_°C_where_the_cycles_give_no_growth": {"left_on_each_nm2": {"Si*": 4.2, "C*": 2.5, "N*": 0.77, "Ti(Cp)*": 0.17}, "most_limiting_step": "None was confirmed. Making Ti(cyclo[CCHCHCHCH])* → Ti* + cyclo[CCHCHCHCH]* ten times faster both ways raises the growth a few cycles later from 0.0014 to 0.0081, the most of 24 tried that pile up no residue, but that gain fades. Over the last 20 of 200 more cycles the mean growth is 0.0011 with that haste, and 0.001 without. No other step was followed so long."}}, "RPBE": {"outcomes": {"50 to 650 °C": "no growth of TiSi2"}, "°C": [100, 150, 200, 250, 300, 350, 400], "Ti in a cycle": [0, 0, 0, 0, 0, 0, 0], "Si in a cycle": [0, 0, 0, 0, 0, 0, 0], "Ti from the precursor alone, with no sink for its carbon": [0, 0, 0, 0, 0, 0, 0], "Ti from the precursor alone, if its residues can form solids, and its carbon graphite, with no barrier": [0, 0, 0, 0, 0, 0, 0], "C left in broken ligands by its first dose": [0, 0, 0, 0, 0, 0, 0], "at_400_°C_where_the_cycles_give_no_growth": {"left_on_each_nm2": {"Si*": 3.8}}}, "rev-vdW-DF2, if every adsorbate crowds every other": {"50 to 650 °C": "no growth of TiSi2"}, "rev-vdW-DF2, if a metal atom can join or leave the film with one halogen, as at a kink": {"50 to 400 °C": "no growth of TiSi2, with solid TiN favoured", "425 to 650 °C": "no growth of TiSi2, with solid TiC favoured"}}, "one_simulated_cycle": {"about": "Cycle 100 of rev-vdW-DF2's simulation at 400 °C, on each nm². Only the largest amounts are given.", "doses": [{"dose": "Ti(N(CH3)2)3Cp", "gases_given_off_less_taken_up": {"H2(g)": 0.028}, "left_after_its_purge": {"Si*": 3.8, "C*": 2.1, "N*": 1.0, "Ti(cyclo[CCHCHCHCH])*": 0.17, "Ti(Cp)*": 0.13}, "change_in_solids": {}}, {"dose": "SiCl4", "gases_given_off_less_taken_up": {"H2(g)": 0.032, "SiCl4(g)": -0.0051}, "left_after_its_purge": {"Si*": 3.8, "C*": 2.1, "N*": 1.0, "Ti(cyclo[CCHCHCHCH])*": 0.23, "Ti(Cp)*": 0.066}, "change_in_solids": {"TiSi(s)": -0.027, "TiSi2(s)": 0.023}}, {"dose": "H2", "gases_given_off_less_taken_up": {"H2(g)": -0.07, "HCl(g)": 0.018}, "left_after_its_purge": {"Si*": 3.8, "C*": 2.1, "N*": 1.0, "Ti(Cp)*": 0.17, "Ti(cyclo[CCHCHCHCH])*": 0.12}, "change_in_solids": {"TiSi(s)": 0.023}}]}, "simulated_window_up_to_400_°C": {"rev-vdW-DF2": "none", "r²SCAN+rVV10": "none", "optB88-vdW": "none", "RPBE": "none", "agreement": "No functional has one.", "rev-vdW-DF2, if every adsorbate crowds every other": "none", "rev-vdW-DF2, if a metal atom can join or leave the film with one halogen, as at a kink": "none"}}